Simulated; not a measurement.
{"material": "amorphous Ti₄₈Zr₂₉Si₂₃ oxide", "nominal_atomic_percent": {"O": 66.67, "Si": 7.67, "Ti": 16.0, "Zr": 9.67}, "how_its_cells_were_made": "The learned potential PET-MAD-S 1.6 cooled 6 melts of about 100 atoms (starting temperature 3200 to 4200 K) at 71 to 93 K/ps, with its pressure corrected to DFT's, to 45% of their starting temperature, and then to 300 K in a few ps. VASP, in r²SCAN+rVV10 without spin, then relaxed each glass's atoms and volume at 0 K. Springs kept the hot anions from pairing. So fast a quench leaves more disorder than a real glass has, and the composition may really crystallise or unmix.", "cell": "Number 2 of 6. One cell's values scatter about the glass's.", "atoms_in_the_cell": {"O": 66, "Si": 7, "Ti": 16, "Zr": 10}, "structure": {"method": "A learned potential's quench, last relaxed in r²SCAN+rVV10 by our DFT code.", "cubic_cell_side_angstrom": 10.762, "positions_angstrom": {"O": [[2.02, 3.15, 0.77], [2.95, 9.31, 9.28], [6.37, 9.16, 3.95], [9.36, 8.82, 9.32], [5.04, 2.82, 0.99], [7.42, 10.44, 9.96], [3.85, 2.91, 7.22], [5.71, 6.86, 5.39], [1.48, 9.93, 6.66], [8.07, 5.14, 4.35], [1.25, 1.87, 5.9], [9.77, 10.23, 2.1], [6.32, 3.49, 5.97], [4.64, 6.22, 0.04], [10.31, 6.2, 9.44], [7.63, 1.9, 7.71], [0.57, 3.96, 3.94], [6.81, 0.28, 5.87], [4.71, 9.4, 5.97], [4.07, 7.17, 8.11], [3.72, 4.82, 5.61], [5.4, 2.29, 9.19], [1.14, 4.71, 6.72], [5.04, 5.0, 8.07], [4.52, 1.31, 5.22], [10.24, 0.84, 9.82], [1.98, 0.52, 1.53], [5.24, 3.71, 3.66], [1.57, 7.42, 7.85], [0.55, 9.53, 0.2], [2.98, 7.32, 5.82], [9.53, 3.0, 6.36], [3.79, 8.65, 0.96], [2.39, 4.82, 9.26], [6.48, 8.71, 1.43], [9.36, 4.58, 0.39], [7.42, 0.68, 1.79], [4.76, 0.01, 10.7], [1.42, 10.71, 3.85], [4.56, 0.38, 7.65], [0.95, 5.48, 1.77], [7.27, 6.76, 8.61], [0.29, 3.12, 9.56], [2.93, 2.23, 3.34], [6.49, 6.08, 2.01], [3.85, 4.95, 1.82], [4.04, 10.57, 3.0], [7.39, 3.63, 1.94], [6.63, 4.8, 10.14], [8.56, 7.55, 2.68], [2.46, 5.94, 3.6], [5.53, 8.5, 9.64], [7.0, 9.07, 7.39], [9.64, 2.25, 1.8], [8.09, 7.17, 0.16], [9.81, 0.65, 7.07], [8.48, 4.27, 8.48], [1.45, 8.18, 2.44], [2.76, 1.48, 9.22], [10.71, 6.45, 4.19], [7.94, 2.16, 4.18], [4.31, 7.53, 3.12], [8.37, 7.86, 5.51], [8.08, 2.38, 10.42], [1.73, 6.92, 10.67], [9.54, 0.38, 4.63]], "Si": [[5.21, 0.18, 6.14], [0.93, 5.44, 3.4], [2.68, 0.65, 3.08], [4.07, 1.79, 8.34], [4.23, 9.29, 10.3], [8.64, 3.25, 0.95], [7.39, 7.38, 1.6]], "Ti": [[7.38, 8.7, 8.99], [8.94, 6.75, 4.26], [8.37, 1.31, 5.95], [3.98, 6.45, 4.72], [7.06, 3.76, 3.86], [4.61, 3.16, 5.41], [8.54, 5.74, 9.72], [0.84, 9.73, 2.05], [0.46, 0.29, 5.73], [0.41, 3.5, 5.71], [3.51, 3.22, 1.89], [5.65, 4.88, 0.94], [8.81, 0.98, 2.9], [6.58, 8.4, 5.59], [5.4, 6.49, 9.15], [5.11, 9.1, 2.64]], "Zr": [[6.56, 3.68, 8.09], [3.07, 8.84, 7.25], [2.88, 5.49, 7.51], [9.26, 10.2, 0.04], [9.46, 2.31, 8.48], [6.28, 1.22, 0.13], [2.88, 6.88, 1.63], [1.33, 1.55, 10.5], [0.65, 8.0, 9.43], [0.88, 4.89, 10.53]]}}, "density": {"method": "The volume that VASP's r²SCAN+rVV10 gave after the learned potential's quench.", "known_error": "It was 4% from the measured density (root mean square) in 45 oxide glasses and dense films.", "g_per_cm3": 3.9}, "thermal_conductivity": {"method": "Calculated by the harmonic theory of Allen and Feldman, in r²SCAN+rVV10 without spin, by our plane-wave PAW DFT code. That relaxed the cell's atoms again at its volume, to 0.003 eV/Å, and found its force constants by perturbation theory, at 500 eV and Γ. They were interpolated to 4×4×4 wavevectors, with the long-ranged forces of the Born charges. A mode's diffusivity sums its couplings to the others by the heat flux, and we gave that sum's delta function a Gaussian's standard deviation of 1.3 meV, which is four spacings of the lower half of the modes. The modes have Bose–Einstein statistics, and the structure is frozen at every temperature. Anharmonicity, the long free paths of sound waves, any electrons' heat and a film's interfaces are left out.", "known_error": "It usually reads low, and it failed its check on films. For about 55 bulk oxide glasses at room temperature, it gave a median 0.8 of the measured value, and 0.65 to 1.1 for eight in ten. About a quarter of those were measured as diffusivities, which we multiplied by our own heat capacities. For 19 oxide and nitride films the median was 0.8 too, but that range was 0.5 to 1.6, and it predicted the changes between one laboratory's films no better than assuming none. In–Zn and In–Ga–Zn oxides read 0.45 to 0.75, and no oxide of Hf or Zr could be checked. Other temperatures are nearly unchecked, and the cold values can be much lower still, as Si₃N₄'s was at 100 K.", "at_300_k_w_per_m_k": 0.934, "along_x_y_and_z_at_300_k_w_per_m_k": [0.913, 0.931, 0.958], "by_temperature_w_per_m_k": {"100 K": 0.443, "150 K": 0.629, "200 K": 0.764, "250 K": 0.862, "300 K": 0.934, "400 K": 1.03, "500 K": 1.09, "600 K": 1.12}}, "dielectric_response": {"method": "Perturbation theory in r²SCAN+rVV10 by our DFT code, on a shifted 2×2×2 mesh, with the ions' part from the harmonic modes at Γ. One soft mode can dominate that part in a cell.", "known_error": "These weren't themselves checked against measurements. In 356 oxide cells both constants were a median 2% above those of a method in VASP, whose static constant erred by about 25% against measured oxides. That one was 1.6 to 1.8 times too high for five of nine films with much La or Zr, and only 0.4 to 0.6 of the four highest measured constants, those of Nb₂O₅, SrTa₂O₆, LaLuO₃ and a bismuth borate.", "electronic_dielectric_constant": 4.21, "static_dielectric_constant": 17.8, "mean_born_charges_e": {"O": -2.33, "Si": 3.76, "Ti": 4.65, "Zr": 5.33}}, "run_times": ["r²SCAN+rVV10 relaxation, perturbation theory with a field and Allen–Feldman sums in our DFT code (99 atoms): 570 s on 16 vCPUs (AMD EPYC)."]}